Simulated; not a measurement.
{"fragment": "CCHC(O)O", "formula": "C3HO2", "face": "Pt(111)", "about": "Part of a network of reactions for the thermal atomic layer deposition of Pt on itself. The slab was cut from the crystal at rev-vdW-DF2's lattice (a = 3.954 Å), and is 6.8 Å thick, with its lowest 50% of atoms held. In rev-vdW-DF2's tests of this slab with Cl, CO and an adatom, a finer k-mesh than the energies' moved an energy of adsorption by up to 0.02 eV (1.5%), a wider cell (where the site was the same) by 0.03 eV (1.7%), and more held layers by 0.04 eV (2.7%), where the percentages are of those energies' mean size.", "method": "Plane-wave PAW DFT. rev-vdW-DF2 made the structures and vibrations, from starts that learned potentials proposed, and r²SCAN+rVV10, optB88-vdW and RPBE are single points on those structures. optB88-vdW is close kin to rev-vdW-DF2, so their agreement shows little, and RPBE has no dispersion, so it binds large fragments too weakly. A star marks what is adsorbed. Each fragment is alone in its cell on a clean face, where a film that grows is crowded and rough. Energies are electronic, with no zero-point energy unless they say so. The slab is Pt76, with its lowest 38 atoms held, in a cell of 1.29 nm² by 25 Å, with a dipole correction. Its k-mesh is 2×2 shifted for structures and 3×3 shifted for energies, which are extrapolated from a Gaussian smearing of 0.2 eV. Each energy had a search for lower electronic states. rev-vdW-DF2's also tested for a magnet, and the other methods have spin only where it found one. Free molecules and solids were relaxed in rev-vdW-DF2 too, in cells and meshes of their own, and each method has one cutoff for them and the slab. Atoms count as bonded within 1.22 times the sum of their covalent radii plus 0.1 Å, and hollows of different stacking aren't told apart. Wavenumbers are with the slab held still, so by the reduced mass the stretch of a bond to one of its atoms is too low, by up to about half where that atom is much the lighter.", "search": "The learned potential PET-MAD relaxed 112 starts, which were made by docking it at random sites. It then tried 96 changes to the lowest. Another learned potential relaxed 144 more starts. DFT relaxed 4 of the proposed structures.", "known_errors": ["Against 9 binding energies of H, O and small molecules on Ru, Rh and Ir, derived from measurements, the mean absolute error was 0.33 eV (29% of the mean size) in rev-vdW-DF2, 0.49 (43%) in r²SCAN+rVV10, 0.33 (29%) in optB88-vdW and 0.29 (25%) in RPBE. In rev-vdW-DF2, all of them were too strong. RPBE's error is mostly that of NH₃ and two alkanes, which it binds too weakly or not at all. In rev-vdW-DF2, 7 differences between them of over 0.2 eV (0.61 on average) were 25% off, and 100% had the right sign. So rev-vdW-DF2 missed our pass mark (0.2 eV and 25%, with differences under 50% off and 85% right in sign). Trends between faces are barely tested. No measured case had a halogen, a precursor or a large ligand, or was on Mo or a compound.", "A random 75 early fragments were searched again, about three times as hard and from another seed. In rev-vdW-DF2 that found a state over 0.1 eV lower (3% of a mean formation energy) in 6 of them, by at most 0.8 eV. The larger ones among them had had about 50 to 65 starts on PET-MAD, where later ones have 112."], "formation_energy_eV": {"reaction": "3 CH4(g) + 2 H2O(g) → CCHC(O)O* + 7.5 H2(g)", "rev-vdW-DF2": 4.53, "r²SCAN+rVV10": 4.8, "optB88-vdW": 4.51, "RPBE": 5.93, "range": "1.42 eV, 29% of their mean size (0.29 eV without RPBE)", "signs": "agree"}, "in_rev-vdW-DF2": {"bonded": "C to 3 Pt; C to 1 Pt; O to 1 Pt", "bonds_to_the_slab_Å": {"C1–Pt(s)": [1.97, 1.99, 2.11], "C2–Pt(s)": [2.19], "O6–Pt(s)": [2.04]}, "own_bonds_Å": {"C1–C2": 1.42, "C2–H3": 1.09, "C2–C4": 1.52, "C4–O5": 1.22, "C4–O6": 1.32}, "bader_charge_e": -0.58, "bader_charges_e": {"C1": -0.23, "C2": -0.04, "H3": 0.11, "C4": 1.6, "O5": -1.04, "O6": -0.97}, "work_function_eV": {"clean": 5.95, "with_it": 6.46}, "d_band_centre_of_the_bonded_atoms_when_clean_eV": -2.18, "largest_move_of_a_slab_atom_Å": 0.22, "wavenumbers_cm-1": "59 138 152 282 303 345 432 535 581 643 742 847 884 1154 1185 1289 1639 3055", "poses_and_their_eV_above_it_on_the_structures_mesh": [["C to 3 Pt; C to 1 Pt; O to 1 Pt", 0.0], ["C to 3 Pt; C to 1 Pt; O to 1 Pt", 0.23], ["C to 3 Pt; C to 1 Pt; O to 1 Pt (×2)", 0.54]], "structure_Å": "C1 0.00 0.00 1.13; C2 -0.52 0.90 2.10; H3 -1.35 0.58 2.72; C4 0.37 1.92 2.79; O5 0.38 1.92 4.01; O6 1.11 2.78 2.11; Pt(s) -0.71 -1.57 0.15; Pt(s) -1.15 1.42 0.07; Pt(s) 1.66 0.11 0.07; Pt(s) 1.22 2.93 0.07"}, "run_times": ["a search for a fragment's poses with the learned potential PET-MAD (82 atoms): 1,009 s on 16 vCPUs (Intel Xeon).", "relaxations with a learned potential, and not DFT (82 atoms): 21 s on one shared H100.", "rev-vdW-DF2 relaxation of a slab, 5 runs (76 to 82 atoms): 85 to 668 s each on 16 vCPUs (AMD EPYC, Intel Xeon).", "rev-vdW-DF2 single point on a slab, with a search for lower electronic states, 3 runs (76 to 82 atoms): 26 to 482 s each on 16 vCPUs (AMD EPYC).", "r²SCAN+rVV10 single point on a slab, with a search for lower electronic states, 2 runs (76 to 82 atoms): 201 to 354 s each on 16 vCPUs (AMD EPYC).", "optB88-vdW single point on a slab, with a search for lower electronic states, 2 runs (76 to 82 atoms): 101 to 106 s each on 16 vCPUs (AMD EPYC, Intel Xeon).", "RPBE single point on a slab, with a search for lower electronic states, 2 runs (76 to 82 atoms): 70 to 88 s each on 16 vCPUs (Intel Xeon).", "rev-vdW-DF2 force constants of an adsorbate by finite differences in the DFT code (82 atoms): 963 s on 16 vCPUs (AMD EPYC)."]}